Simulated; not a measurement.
{"formula": "Be2(BO3)F", "space_group": "R-3c", "property": "surface energy and band edges", "of": {"face": "(1 0 -1 4)", "termination": "O, with Be at 0.19 Å beneath it as cut"}, "method": {"name": "r²SCAN on a slab, with HSE06 for the band edges that are marked so", "program": "dft", "known_error": "In our tests on ten faces, ionisation energies were on average 0.4 eV off in HSE06 and 0.8 in r²SCAN, and up to 1.1 and 1.7 too low (MgO), and seven faces' affinities 0.3 and 0.4 eV off on average, and up to 0.9 and 1.2; the surface energy is untested."}, "notes": ["The band edges are the crystal's own, and leave out the face's states in the gap.", "The cut breaks 9.2 Be–O (1.62 Å) bonds per nm², for the two new faces together.", "The slab is bare and stoichiometric. A learned potential (PET-OMat) chose its cut and starting positions, from which r²SCAN relaxed it, with its middle held. A reconstruction may have been missed.", "The remaining notes are on the crystal's structure and ground state.", "The gap in r²SCAN is typically 20 to 30% too narrow, by our tests."], "caution": "Some of these results are doubtful; see the notes after them.", "structure": {"cell": {"a": 4.438, "c": 24.951}, "sites": [["Be", "12c", 0, 0, 0.0629], ["B", "6a", 0, 0, 0.25], ["O", "18e", 0.3087, 0, 0.25], ["F", "6b", 0, 0, 0]], "relaxed_in": "r²SCAN", "starting_structure": "a measured one from the Crystallography Open Database", "slab": {"atoms": 84, "thickness_A": 19.6, "surface_cell": {"a": 4.44, "b": 9.77, "gamma": 90.0}}}, "values": {"surface_energy_J_per_m2": 0.85, "ionisation_energy_eV": 8.53, "electron_affinity_eV": 1.66, "ionisation_energy_hse06_eV": 9.42, "electron_affinity_hse06_eV": 1.26, "gap_at_face_eV": 6.45, "filled_surface_states_above_valence_top_eV": 0.43, "tensile_surface_stress_averaged_over_directions_N_per_m": -0.1, "outer_atoms_move_out_from_slab_middle_A": {"O": -0.41}}, "ground_state": {"method": "r²SCAN", "program": "dft", "energy_above_hull_meV_per_atom": 0, "magnetic_order": "none"}, "notes_on_the_results": {"notes": ["The gap is wider than any in our tests, so the band edges may be off by more than in those.", "The surface stress isn't converged with thickness: a thinner slab gives 0.3 N/m."]}, "run_times": {"this_property": ["The learned potential PET-OMat, first guess at the structure, which DFT may not use (14 atoms): 10 s on 4 vCPUs (AMD EPYC).", "The learned potential PET-OMat, screening and relaxations of candidate slabs, 4 runs (at most 128 atoms): from 2.6 min (1 face) to 12 min (13 faces) on 16 vCPUs (AMD EPYC), summing to 24 min.", "r²SCAN relaxation in a fixed cell, 6 runs (cell with vacuum): from 21 s (84 atoms, 12 k-points, 5 steps) to 45 s (112 atoms, 8 k-points, 6 steps) on 16 vCPUs (AMD EPYC), summing to 2.7 min.", "r²SCAN single point, 10 runs: from 9 s (56 atoms, 6 k-points, cell with vacuum) to 2.3 min (84 atoms, 65 k-points, cell with vacuum) on 16 vCPUs (AMD EPYC), summing to 5.5 min.", "r²SCAN single point, 6 runs: from 6 s (14 atoms, 100 k-points) to 30 s (56 atoms, 6 k-points, cell with vacuum) on 4 vCPUs, summing to 98 s.", "r²SCAN single point with band energies, 3 runs (cell with vacuum): from 31 s (84 atoms, 15 k-points, bands at 21 k-points) to 80 s (112 atoms, 10 k-points, bands at 21 k-points) on 16 vCPUs (AMD EPYC), summing to 2.6 min.", "r²SCAN single point with band energies, 2 runs (14 atoms, bands at 1 k-point): 4 s (49 k-points) and 6 s (50 k-points) on 4 vCPUs.", "HSE06 single point, 4 runs: from 7 s (14 atoms, 49 k-points) to 45 s (70 atoms, 3 k-points, cell with vacuum) on 16 vCPUs (AMD EPYC), summing to 2.3 min.", "Together these used 10 vCPU-hours.", "These runs were for 4 cuts of its faces together."]}}